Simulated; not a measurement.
{"formula": "YbTe", "space_group": "Fm-3m", "property": "the optical frequencies, with the atoms that move in each", "method": {"name": "lattice dynamics at Γ, starting from the crystal as relaxed in vdW-DF2", "program": "VASP 6.6.1", "run_in": "vdW-DF2", "as_run": ["VASP calculated the vibrations at Γ from displacements in vdW-DF2, for the relaxed crystal."], "in_general": "The harmonic frequencies at the zone centre of the primitive cell are calculated in the ground state's own method and magnetic order, for a metal or an insulator. They leave out the longitudinal shift, anharmonicity and the rest of the zone, so they can't show that a crystal is stable. Against 15 or more crystals' measurements, r²SCAN's and HSE06's highest frequency was typically 2 or 3% off, more if soft. Our DFT code gives the force constants, or VASP the forces on displaced atoms, from which our own scripts take them. The scripts impose the crystal's symmetry and the acoustic sum rule, and find the modes."}, "notes": ["VASP calculated the vibrations at Γ from displacements in vdW-DF2, for the relaxed crystal."], "structure": {"cell": {"a": 6.505}, "sites": [["Yb", "4a", 0, 0, 0], ["Te", "4b", 0.5, 0.5, 0.5]], "relaxed_in": "vdW-DF2", "starting_structure": "a measured one from the Crystallography Open Database"}, "values": {"lowest_optical_vibration_at_Γ_in_cm⁻¹": 93, "highest_vibration_at_Γ_without_the_longitudinal_shift_in_cm⁻¹": 93}, "notes_on_the_results": {"notes": ["Optical vibrations at Γ in cm⁻¹: 93 (×3). Its kinetic energy is 58% Te and 42% Yb.", "Each element's frequency in cm⁻¹, if one of its atoms moved in every primitive cell, all in step, with the other atoms held, as a root mean square over sites and directions: Yb 61 and Te 70. The root mean square of all the frequencies at Γ, with the three acoustic ones as zero, is 66 cm⁻¹."]}, "run_times": {"this_calculation": ["VASP, vdW-DF2 forces in one displaced cell for Γ phonons, 2 runs (2 atoms, 14×14×14 k-mesh): 78 s to 1.9 min each on 16 vCPUs (AMD EPYC)."]}}